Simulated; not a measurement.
{"formula": "SrPd2Ge", "space_group": "Pnma", "property": "optical response and colour of a metal", "method": {"name": "r²SCAN", "program": "dft", "known_error": "In our tests on 21 metals, its reflectance near 633 nm missed the measured one by 4 percentage points in the median, but by 19 to 28 in copper, TiN and AuAl₂, and in an earlier test by 38 in VN."}, "notes": ["The spectrum is that of independent particles, without local fields or spin–orbit coupling. The free electrons' damping isn't calculated, but taken as 0.1 eV. The transitions between bands are smeared by 0.1 eV, and their lifetimes, which would smooth peaks and dips, are left out.", "A reflectance is a flat surface's at normal incidence, and the colour is that of its mirror reflection in daylight. They and ε are means over polarisations. The film is free-standing and has that mean ε, and the sunlight is AM1.5G. The sphere is far smaller than the wavelength, and a value for a range is a mean over photon energy. The dip is the lowest clear local minimum from 390 to 750 nm, and its place is only rough.", "The lowest plasmon is taken as the first energy at which ε₁ rises through zero with an ε₂ under 2, or under 5 if that zero is sharp. The strongest peak of energy loss can lie far higher. Over 8 eV ε₁ often grazes zero, so the plasmon can be many eV wide, and another zero could have counted. Its energy hasn't been tested against measurement."], "structure": {"cell": {"a": 7.739, "b": 6.986, "c": 5.914}, "sites": [["Sr", "4c", 0.023, 0.25, 0.1377], ["Pd", "8d", 0.1639, 0.0558, 0.5968], ["Ge", "4c", 0.3689, 0.25, 0.86]], "relaxed_in": "r²SCAN", "starting_structure": "a calculated one from the Alexandria database"}, "values": {"unscreened_plasma_energy_of_free_electrons_eV": 3.45, "least_unscreened_plasma_energy_over_polarisations_eV": 2.85, "polarisation_of_plasmon_and_onset": "along b", "lowest_plasmon_eV": 11.81, "interband_onset_eV": null, "reflectance_percent": {"450 nm": 46, "550 nm": 49, "633 nm": 46, "650 nm": 45}, "permittivity_at_633_nm": {"ε1": 4.2, "ε2": 15}, "dip_in_reflectance": {"wavelength_nm": 690, "reflectance_percent": 44}, "interband_ε2": {"0.5 eV": 55, "0.75 eV": 30, "1 eV": 20, "1.25 eV": 15, "1.5 eV": 14, "2 eV": 15, "3 eV": 10, "5 eV": 4.7}, "colour_CIELAB": {"L*": 75, "a*": -3, "b*": 2, "C*": 4}, "sunlight_absorbed_by_an_opaque_piece_percent": 48, "daylight_through_a_10_nm_film_percent": 28, "width_of_hyperbolic_range_eV": 0.0, "absorption_of_a_small_sphere_in_water_um2_per_um3": {"400 to 700 nm": 19, "700 to 1350 nm": 8.2}, "mean_interband_ε2_from_800_to_2500_nm": 24}, "ground_state": {"method": "r²SCAN", "program": "dft", "energy_above_hull_meV_per_atom": 6, "magnetic_order": "none"}, "notes_on_the_results": {"notes": ["The free electrons' plasma energy is 3.45 eV (3.2 along a, 4.2 along b and 2.9 along c). The plasmon is given for light polarised along b, where the crystal conducts best. That polarisation's ε₁ first rises through zero at 1.87 eV, but with an ε₂ of 14 that is too damped to count as a plasmon. The lowest zero that is sharp, or has little loss, is the plasmon at 11.81 eV.", "For light polarised along b, the ε₂ of the transitions between bands is already over 1 at 0.3 eV, the lowest energy that is looked at, so no onset is given. A clear window, in which it stays under 1 just above the plasmon, is looked for only where the plasmon lies under 5 eV.", "At 633 nm, depending on the polarisation, it reflects 42% along a, 47% along b and 49% along c, a contrast of 7 points.", "The absorption of a small sphere of it in water has no strong, clear peak between 0.5 and 5 eV, but rises to 74 μm² per μm³ by 5 eV. The sphere's plasmon needs ε₁ near −3.5 and a small ε₂.", "From 4.83 eV to 8 eV, the highest that is looked at, ε₁ is negative for one polarisation and positive for another, and that is the widest of several such stretches. But to count as hyperbolic it has to be larger in size than ε₂ in both, and no such range is 0.05 eV wide. Within that stretch it comes nearest at 5.80 eV, where ε is −0.71 + 4.4i along a, 0.88 + 3.7i along b and 1.1 + 5.1i along c."]}, "run_times": {"this_property": ["r²SCAN single point with independent-particle optics (16 atoms, 200 k-points, 100-point k-mesh for the optics, 274 bands, k·p interpolation between the k-points): 62 s on 16 vCPUs (AMD EPYC)."]}}